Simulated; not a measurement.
{"formula": "RhZn2", "space_group": "I4_1/amd", "property": "relaxed structure and formation energy", "method": {"name": "r²SCAN", "program": "dft", "known_error": "On alloys and other crystals with few anions or none in our tests, it missed measured formation enthalpies by 0.05 eV per atom and volumes by 1.5% on average. Its competing phases and elements may have used any of our builds. Put on one zero, their energies agreed within 0.13 meV per atom in nine of ten, but about one magnetic run in fifty ended in another state."}, "notes": ["A learned potential took the relaxation's first steps, and DFT finished it. No distortion of lower symmetry was looked for, except any that an order of spins or orbitals brings, so the crystal may be unstable against one.", "The hull is built from a list of measured and predicted phases of these elements, in the same method. Most of those were relaxed by a learned potential and then loosely by DFT, which in a few left the potential's cell as it was.", "In our tests the cohesive energies of 22 transition metals missed by 0.4 eV per atom on average, and a compound carries its elements' errors in proportion.", "The states at the Fermi level are averaged over about 0.1 eV.", "A label such as Zn1 counts that element's sites, in the structure's order.", "The formation energy is relative to fcc Rh and hcp Zn."], "values": {"formation_energy_eV_per_atom": -0.401, "energy_above_hull_meV_per_atom": 27, "cohesive_energy_eV_per_atom": 3.2, "band_gap_eV": 0.0, "states_at_fermi_level_per_eV_per_atom": 0.35, "unenhanced_sommerfeld_coefficient_mJ_per_K2_per_mol_of_atoms": 0.83, "density_g_per_cm3": 9.54, "volume_Å3_per_atom": 13.55, "magnetic_order": "none", "dimensions_of_bonding": 3, "is_polar": false, "nearest_neighbours_Å": {"Zn–Zn": 2.53, "Rh–Zn": 2.56}, "neighbours": {"Rh": "10 Zn at 2.56 to 2.74 Å and 2 Rh at 2.97 Å [cuboctahedron]", "Zn1": "4 Rh (2 at 2.56 and 2 at 2.58 Å) and 8 Zn (4 at 2.64, 2 at 2.77 and 2 at 2.80 Å) [cuboctahedron]", "Zn2": "6 Zn (2 at 2.53, 2 at 2.77 and 2 at 2.80 Å) and 6 Rh (4 at 2.65 and 2 at 2.74 Å) [cuboctahedron]"}, "lowest_mixture_of_other_formulas": [{"formula": "Rh2Zn5", "space_group": "Pbam", "share_of_atoms": 0.667, "formation_energy_eV_per_atom": -0.411, "structure_is_by_analogy": true}, {"formula": "Rh3Zn4", "space_group": "R-3", "share_of_atoms": 0.333, "formation_energy_eV_per_atom": -0.451, "structure_is_from": "Alexandria"}], "energy_above_that_mixture_meV_per_atom": 23}, "structure": {"origin_choice": 2, "cell": {"a": 3.728, "c": 23.409}, "sites": [["Rh", "8e", 0, 0.25, 0.2994], ["Zn", "8e", 0, 0.25, 0.1259], ["Zn", "8e", 0, 0.25, 0.7866]], "relaxed_in": "r²SCAN", "before_relaxation": {"source": "a calculated one from the Alexandria database", "space_group": "I4_1/amd", "origin_choice": 2, "cell": {"a": 3.777, "c": 23.704}, "sites": [["Rh", "8e", 0, 0.25, 0.2993], ["Zn", "8e", 0, 0.25, 0.1259], ["Zn", "8e", 0, 0.25, 0.7866]]}}, "notes_on_the_results": {"notes": ["The crystal lies 27 meV per atom above another structure of this formula, one from Alexandria in space group Cmcm. That structure has a formation energy of −0.428 eV per atom and 13.4 Å³ per atom, and is listed with 6 atoms in its primitive cell. On its own mesh of k-points, that structure's gap is zero in r²SCAN.", "No lower state came from starting with parallel spins."]}, "run_times": {"relaxation_and_ground_state": ["The learned potential PET-MAD, first guess at the structure, which DFT may not use (12 atoms): 14 s on 4 vCPUs (AMD EPYC).", "r²SCAN single point, 5 runs (12 atoms): from 14 s (200 k-points, light settings) to 25 s (200 k-points, spin-polarised, light settings) on 4 vCPUs (Intel Xeon), summing to 1.7 min.", "r²SCAN relaxation, 2 runs (12 atoms): 8 s (256 k-points, 5 steps) and 12 s (675 k-points, 4 steps) on 16 vCPUs (Intel Xeon).", "r²SCAN single point with band energies (12 atoms, 288 k-points, bands at 152 k-points): 17 s on 16 vCPUs (Intel Xeon).", "Together these used 17 vCPU-minutes."]}}